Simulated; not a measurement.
{"material": "Au₂Pb on SiGe(001)", "family": "metallic compounds on silicon and germanium", "design": {"semiconductor": "SiGe", "face": "(001)", "contact": "Au2Pb"}, "name": "Au₂Pb on SiGe(001)", "semiconductor": "SiGe", "semiconductor_face": "(001)", "contact": "Au2Pb", "contact_structure": "relaxed from COD 1510457", "contact_space_group": "Fd-3m", "spin": "none, so any magnetic order is left out", "terminating_element": null, "segregated_element": null, "method": "Periodic cells of alternating semiconductor and contact, each with two interfaces and its own orientation of the contact, which takes the strain. The learned potential PET-MAD chose each cell's endings and arrangement. Our DFT code then relaxed all but the semiconductor's middle in r²SCAN (PAW, 480 eV). A barrier joins r²SCAN's Fermi level to the bulk's HSE06 band edges through the electrostatic potential in that middle, with spin–orbit coupling in the valence edge. It and the interface energy are means of the cell's two interfaces. The interface energy is against the bulk semiconductor and the strained contact, whose strain energy is the learned potential's, at the chemical potentials given, which are in the middle of any range that is left free, and against the pure element for any added atoms. That with no reservoir has each cell at the potentials that favour it least, of those that the two crystals allow. A relaxation has settled once its forces are under 0.12 eV/Å and the next step promises under 0.03 eV, or once they are under 0.35 eV/Å and two steps have gained under 0.03 eV.", "check_against_measurements": {"summary": "This method failed its comparison with measurements on such contacts. Against published barriers of 12 compound contacts on Si and Ge, half of them sputtered nitrides and most with one reading, it was 0.30 eV off (root mean square). The difference between two contacts was 0.36 eV off, which is worse than the 0.26 eV of predicting none, and had the right sign in only 7 of 18 pairs that differ by 0.2 eV or more. Three of the nitrides, including the worst miss, had an amorphous layer at the interface, which the calculation lacks, but it fails without them too. SiGe and interface energies are unchecked. So these values are this method's, and aren't known to be a real contact's.", "properties": {}}, "notes": ["every interface is clean and at 0 K; the search lets the outer 3 to 4 Å of each crystal mix, which for a reactive metal can take up most or all of the contact, as that may be only 11 Å thick", "the search is short and can miss the lowest arrangement, and the barriers have no image lowering or band bending", "the k-mesh is shifted to leave out the zone's centre, so states at a band's very edge aren't sampled; a negative barrier means that the Fermi level lies in the band, and its size is rough", "VASP supplied the band edges' small steps from the k-mesh to the true extrema, and the spin–orbit shift", "SiGe is an ordered crystal, which stands for the alloy with equal parts"], "caution": "Some of these results are doubtful; see the notes after them.", "electron_barrier_eV": 0.75, "hole_barrier_eV": 0.28, "hse06_band_gap_eV": 1.03, "interface_energy_J_per_m2": 0.45, "interface_energy_with_no_reservoir_J_per_m2": 0.46, "values_are": "means over the cells", "cells_without_a_result": 0, "barrier_standard_error_eV": 0.08, "barrier_standard_error_is": "from the 0.14 eV by which such a contact's cells usually scatter", "chemical_potentials_against_the_elements_eV": {"Si": 0.01, "Ge": 0.01, "Au": -0.04, "Pb": -0.09}, "cells": [{"contact_face": "(100)", "contact_strains_percent": [-2.5, -2.5], "area_angstrom2": 61.5, "formula": "Au31Ge36Pb15Si32", "electron_barrier_eV": 0.73, "hole_barrier_eV": 0.31, "interface_energy_J_per_m2": 0.49, "rough_electron_barriers_at_the_semiconductors_upper_and_lower_faces_from_the_field_in_its_middle_eV": [0.67, 0.78], "k_mesh": [4, 4, 1], "largest_force_eV_per_angstrom": 0.096, "relaxation_settled": true, "thickest_mixed_layer_angstrom": 0.0, "contact_atoms": 46, "contact_atoms_over_3.6_angstrom_from_the_semiconductors": 33, "structure_from_the_learned_potential": {"lattice_angstrom": [[7.841, 0.0, 0.0], [0.0, 7.841, 0.0], [1.699, -2.041, 40.827]], "species": ["Pb", "Pb", "Au", "Au", "Au", "Pb", "Pb", "Au", "Au", "Au", "Au", "Ge", "Ge", "Ge", "Ge", "Si", "Si", "Si", "Si", "Ge", "Ge", "Ge", "Ge", "Si", "Si", "Si", "Si", "Ge", "Ge", "Ge", "Ge", "Si", "Si", "Si", "Si", "Ge", "Ge", "Ge", "Ge", "Si", "Si", "Si", "Si", "Ge", "Ge", "Ge", "Ge", "Si", "Si", "Si", "Si", "Ge", "Ge", "Ge", "Ge", "Si", "Si", "Si", "Si", "Ge", "Ge", "Ge", "Ge", "Si", "Si", "Si", "Si", "Ge", "Ge", "Ge", "Ge", "Si", "Si", "Si", "Si", "Ge", "Ge", "Ge", "Ge", "Au", "Au", "Au", "Au", "Au", "Pb", "Pb", "Pb", "Au", "Au", "Au", "Pb", "Pb", "Au", "Au", "Au", "Au", "Pb", "Pb", "Au", "Au", "Au", "Au", "Pb", "Pb", "Au", "Au", "Au", "Au", "Pb", "Pb", "Au", "Au", "Au", "Au"], "cartesian_positions_angstrom": [[4.895, 5.231, -15.216], [0.884, 1.355, -15.247], [2.127, 3.946, -14.412], [6.124, 7.914, -14.456], [7.929, 5.867, -13.86], [6.018, 2.699, -13.116], [3.34, -0.008, -13.486], [3.406, 5.273, -12.355], [3.21, 2.558, -12.311], [7.575, 0.034, -12.04], [0.559, 3.889, -11.904], [0.048, 5.937, -10.514], [3.926, 6.531, -10.317], [0.056, 1.888, -10.441], [3.916, 1.298, -10.292], [1.967, 5.968, -9.032], [5.914, 5.938, -9.097], [5.904, 1.92, -9.066], [1.977, 1.881, -8.989], [5.853, 3.932, -7.716], [1.987, 3.932, -7.702], [5.926, 0.0, -7.613], [1.916, 7.833, -7.535], [3.921, 3.926, -6.266], [3.934, -0.002, -6.241], [-0.002, 3.924, -6.3], [-0.02, 0.001, -6.186], [3.921, 5.881, -4.852], [3.921, 1.96, -4.852], [0.0, 5.881, -4.852], [0.0, 1.96, -4.852], [5.881, 1.96, -3.465], [5.881, 5.881, -3.465], [1.96, 1.96, -3.465], [1.96, 5.881, -3.465], [5.881, 3.921, -2.079], [5.881, 0.0, -2.079], [1.96, 3.921, -2.079], [1.96, 0.0, -2.079], [0.0, 0.0, -0.693], [0.0, 3.921, -0.693], [3.921, 0.0, -0.693], [3.921, 3.921, -0.693], [0.0, 1.96, 0.693], [0.0, 5.881, 0.693], [3.921, 1.96, 0.693], [3.921, 5.881, 0.693], [1.96, 5.881, 2.079], [1.96, 1.96, 2.079], [5.881, 5.881, 2.079], [5.881, 1.96, 2.079], [1.96, 0.0, 3.465], [1.96, 3.921, 3.465], [5.881, 0.0, 3.465], [5.881, 3.921, 3.465], [3.921, 3.921, 4.852], [3.921, 0.0, 4.852], [7.841, 3.921, 4.852], [7.841, 0.0, 4.852], [3.926, 5.88, 6.248], [3.917, 1.96, 6.242], [7.84, 5.877, 6.247], [7.838, 1.962, 6.243], [1.961, 5.878, 7.638], [1.956, 1.957, 7.636], [5.884, 5.871, 7.648], [5.876, 1.963, 7.631], [1.958, 7.838, 9.03], [5.889, 7.847, 9.018], [1.965, 3.916, 9.032], [5.873, 3.905, 9.047], [3.931, 7.844, 10.402], [-0.005, 7.849, 10.434], [3.91, 3.895, 10.455], [0.006, 3.892, 10.425], [3.941, 1.924, 11.845], [0.041, 1.956, 11.863], [3.902, 5.894, 11.796], [7.757, 5.862, 11.788], [5.915, 1.912, 13.394], [1.905, 6.14, 13.296], [2.022, 1.747, 13.45], [5.828, 5.88, 13.388], [3.893, 7.692, 14.361], [8.015, 4.027, 14.533], [3.843, 3.846, 15.305], [0.046, 7.799, 15.086], [5.415, 1.399, 16.055], [1.621, 2.089, 16.368], [5.678, 6.046, 16.203], [2.906, 7.15, 17.074], [6.759, 3.473, 17.525], [5.651, -0.034, 18.487], [1.977, 4.326, 18.071], [0.072, 6.33, 17.921], [3.762, 2.208, 18.279], [0.815, 1.176, 19.234], [4.582, 5.13, 19.437], [3.61, 0.307, 20.476], [-0.212, 4.168, 20.352], [1.662, 6.164, 20.313], [5.732, 2.13, 20.335], [2.696, 3.086, 21.38], [6.663, 7.052, 21.418], [1.764, 0.079, 22.671], [5.606, 3.919, 22.569], [3.698, 5.938, 22.371], [-0.133, 2.088, 22.374], [4.676, 1.136, 23.52], [0.761, 5.044, 23.422], [-0.328, 0.407, 24.703], [3.652, 4.306, 24.774], [5.738, 6.168, 24.376], [1.713, 2.311, 24.565]]}, "structure_relaxed_in_r2scan": {"lattice_angstrom": [[7.841, 0.0, 0.0], [0.0, 7.841, 0.0], [1.589, -1.944, 40.811]], "species": ["Pb", "Pb", "Au", "Au", "Au", "Pb", "Pb", "Au", "Au", "Au", "Au", "Ge", "Ge", "Ge", "Ge", "Si", "Si", "Si", "Si", "Ge", "Ge", "Ge", "Ge", "Si", "Si", "Si", "Si", "Ge", "Ge", "Ge", "Ge", "Si", "Si", "Si", "Si", "Ge", "Ge", "Ge", "Ge", "Si", "Si", "Si", "Si", "Ge", "Ge", "Ge", "Ge", "Si", "Si", "Si", "Si", "Ge", "Ge", "Ge", "Ge", "Si", "Si", "Si", "Si", "Ge", "Ge", "Ge", "Ge", "Si", "Si", "Si", "Si", "Ge", "Ge", "Ge", "Ge", "Si", "Si", "Si", "Si", "Ge", "Ge", "Ge", "Ge", "Au", "Au", "Au", "Au", "Au", "Pb", "Pb", "Pb", "Au", "Au", "Au", "Pb", "Pb", "Au", "Au", "Au", "Au", "Pb", "Pb", "Au", "Au", "Au", "Au", "Pb", "Pb", "Au", "Au", "Au", "Au", "Pb", "Pb", "Au", "Au", "Au", "Au"], "cartesian_positions_angstrom": [[4.977, 5.082, -15.124], [0.886, 1.345, -15.001], [2.123, 3.972, -14.388], [6.045, 7.898, -14.497], [7.859, 5.824, -13.955], [6.015, 2.668, -13.067], [3.369, -0.156, -13.436], [3.397, 5.165, -12.252], [3.176, 2.476, -12.358], [7.62, 0.019, -12.095], [0.558, 3.944, -11.898], [0.042, 5.97, -10.486], [3.929, 6.549, -10.297], [0.068, 1.899, -10.468], [3.912, 1.286, -10.306], [1.964, 5.978, -9.019], [5.915, 5.937, -9.078], [5.909, 1.924, -9.086], [1.981, 1.885, -8.996], [5.854, 3.926, -7.718], [1.988, 3.935, -7.706], [5.931, 0.011, -7.618], [1.912, 7.845, -7.529], [3.923, 3.923, -6.267], [3.939, 0.0, -6.241], [-0.001, 3.921, -6.304], [-0.02, 0.002, -6.18], [3.921, 5.881, -4.852], [3.921, 1.96, -4.852], [0.0, 5.881, -4.852], [0.0, 1.96, -4.852], [5.881, 1.96, -3.465], [5.881, 5.881, -3.465], [1.96, 1.96, -3.465], [1.96, 5.881, -3.465], [5.881, 3.921, -2.079], [5.881, 0.0, -2.079], [1.96, 3.921, -2.079], [1.96, 0.0, -2.079], [0.0, 0.0, -0.693], [0.0, 3.921, -0.693], [3.921, 0.0, -0.693], [3.921, 3.921, -0.693], [0.0, 1.96, 0.693], [0.0, 5.881, 0.693], [3.921, 1.96, 0.693], [3.921, 5.881, 0.693], [1.96, 5.881, 2.079], [1.96, 1.96, 2.079], [5.881, 5.881, 2.079], [5.881, 1.96, 2.079], [1.96, 0.0, 3.465], [1.96, 3.921, 3.465], [5.881, 0.0, 3.465], [5.881, 3.921, 3.465], [3.921, 3.921, 4.852], [3.921, 0.0, 4.852], [7.841, 3.921, 4.852], [7.841, 0.0, 4.852], [3.924, 5.879, 6.248], [3.913, 1.961, 6.247], [7.84, 5.875, 6.244], [7.838, 1.964, 6.244], [1.958, 5.867, 7.632], [1.952, 1.956, 7.643], [5.885, 5.869, 7.643], [5.876, 1.964, 7.631], [1.947, 7.825, 9.018], [5.885, 7.844, 9.01], [1.956, 3.917, 9.043], [5.873, 3.909, 9.048], [3.92, 7.822, 10.38], [-0.009, 7.83, 10.422], [3.909, 3.901, 10.457], [-0.004, 3.899, 10.436], [3.929, 1.905, 11.803], [0.033, 1.942, 11.835], [3.899, 5.894, 11.817], [7.758, 5.866, 11.807], [5.901, 1.713, 13.337], [1.879, 6.232, 13.285], [2.018, 1.691, 13.429], [5.838, 5.891, 13.412], [3.93, 7.703, 14.361], [7.902, 3.836, 14.502], [3.902, 3.797, 15.275], [0.015, 7.793, 15.187], [5.493, 1.428, 16.077], [1.645, 2.124, 16.354], [5.656, 5.965, 16.258], [2.876, 7.127, 16.974], [6.826, 3.436, 17.644], [5.603, -0.027, 18.497], [2.056, 4.36, 18.076], [0.073, 6.343, 17.938], [3.79, 2.184, 18.262], [0.931, 1.174, 19.19], [4.61, 5.139, 19.416], [3.702, 0.369, 20.612], [-0.245, 4.33, 20.576], [1.691, 6.252, 20.241], [5.774, 2.234, 20.297], [2.648, 3.09, 21.406], [6.664, 7.154, 21.364], [1.846, 0.015, 22.726], [5.579, 3.784, 22.737], [3.666, 5.789, 22.27], [-0.11, 2.035, 22.312], [4.614, 1.111, 23.604], [0.76, 5.114, 23.483], [-0.277, 0.463, 24.65], [3.667, 4.478, 24.89], [5.735, 6.244, 24.164], [1.757, 2.395, 24.44]]}}, {"contact_face": "(110)", "contact_strains_percent": [3.4, -2.5], "area_angstrom2": 92.2, "formula": "Au37Ge61Pb16Si54", "electron_barrier_eV": 0.79, "hole_barrier_eV": 0.24, "interface_energy_J_per_m2": 0.53, "rough_electron_barriers_at_the_semiconductors_upper_and_lower_faces_from_the_field_in_its_middle_eV": [0.73, 0.86], "k_mesh": [4, 2, 1], "largest_force_eV_per_angstrom": 0.046, "relaxation_settled": true, "thickest_mixed_layer_angstrom": 2.9, "contact_atoms": 53, "contact_atoms_over_3.6_angstrom_from_the_semiconductors": 28, "structure_from_the_learned_potential": {"lattice_angstrom": [[7.841, 0.0, 0.0], [0.0, 11.762, 0.0], [3.672, -4.204, 39.722]], "species": ["Au", "Au", "Au", "Pb", "Au", "Au", "Pb", "Au", "Au", "Ge", "Pb", "Pb", "Au", "Au", "Au", "Au", "Au", "Au", "Ge", "Ge", "Ge", "Ge", "Ge", "Si", "Si", "Si", "Si", "Si", "Si", "Ge", "Ge", "Ge", "Ge", "Ge", "Ge", "Si", "Si", "Si", "Si", "Si", "Si", "Ge", "Ge", "Ge", "Ge", "Ge", "Ge", "Si", "Si", "Si", "Si", "Si", "Si", "Ge", "Ge", "Ge", "Ge", "Ge", "Ge", "Si", "Si", "Si", "Si", "Si", "Si", "Ge", "Ge", "Ge", "Ge", "Ge", "Ge", "Si", "Si", "Si", "Si", "Si", "Si", "Ge", "Ge", "Ge", "Ge", "Ge", "Ge", "Si", "Si", "Si", "Si", "Si", "Si", "Ge", "Ge", "Ge", "Ge", "Ge", "Ge", "Si", "Si", "Si", "Si", "Si", "Si", "Ge", "Ge", "Ge", "Ge", "Ge", "Ge", "Si", "Si", "Si", "Si", "Si", "Si", "Ge", "Ge", "Ge", "Ge", "Ge", "Ge", "Si", "Si", "Si", "Si", "Si", "Si", "Ge", "Ge", "Ge", "Ge", "Ge", "Ge", "Ge", "Au", "Au", "Au", "Au", "Pb", "Pb", "Pb", "Pb", "Au", "Au", "Au", "Au", "Au", "Au", "Au", "Au", "Au", "Au", "Au", "Au", "Pb", "Pb", "Pb", "Pb", "Au", "Au", "Au", "Au", "Au", "Au", "Au", "Au", "Pb", "Pb", "Pb", "Pb"], "cartesian_positions_angstrom": [[6.218, 2.188, -17.591], [2.32, 5.522, -17.516], [2.399, 10.66, -17.512], [4.669, 7.957, -17.134], [7.482, 9.293, -16.697], [7.103, 6.554, -16.23], [3.344, 1.66, -16.594], [0.228, 0.281, -16.379], [0.285, 3.877, -16.286], [1.735, 7.779, -16.237], [5.239, 10.93, -15.741], [4.898, 4.663, -15.836], [1.896, 9.892, -14.79], [1.716, 5.748, -14.682], [6.181, 1.978, -14.725], [1.344, 2.019, -14.541], [5.955, 9.216, -13.389], [5.908, 6.507, -13.467], [1.979, 7.844, -13.267], [5.928, 11.793, -13.061], [5.9, 3.954, -13.112], [1.951, 11.775, -13.178], [1.939, 3.915, -13.059], [4.102, 7.822, -12.062], [7.724, 7.873, -12.015], [3.913, 0.048, -11.776], [3.937, 3.88, -11.747], [0.053, 11.773, -11.715], [-0.012, 3.929, -11.698], [3.945, 9.75, -10.511], [3.929, 5.934, -10.487], [7.851, 9.746, -10.436], [7.82, 5.974, -10.449], [3.904, 1.956, -10.332], [7.839, 1.965, -10.324], [1.992, 9.758, -9.071], [1.964, 5.937, -9.074], [5.877, 9.788, -9.062], [5.866, 5.912, -9.053], [5.871, 1.956, -8.97], [1.953, 1.967, -8.959], [1.966, 11.726, -7.644], [1.96, 3.968, -7.645], [5.878, 11.734, -7.628], [5.874, 7.85, -7.638], [5.877, 3.95, -7.636], [1.969, 7.846, -7.629], [3.917, -0.009, -6.24], [3.916, 3.933, -6.244], [3.922, 7.843, -6.237], [0.005, -0.012, -6.246], [0.0, 3.933, -6.246], [-0.001, 7.844, -6.248], [3.921, 1.96, -4.852], [3.921, 5.881, -4.852], [3.921, 9.802, -4.852], [0.0, 1.96, -4.852], [0.0, 5.881, -4.852], [0.0, 9.802, -4.852], [5.881, 9.802, -3.465], [5.881, 1.96, -3.465], [5.881, 5.881, -3.465], [1.96, 9.802, -3.465], [1.96, 1.96, -3.465], [1.96, 5.881, -3.465], [5.881, 0.0, -2.079], [5.881, 3.921, -2.079], [5.881, 7.841, -2.079], [1.96, 0.0, -2.079], [1.96, 3.921, -2.079], [1.96, 7.841, -2.079], [0.0, 7.841, -0.693], [0.0, 0.0, -0.693], [0.0, 3.921, -0.693], [3.921, 7.841, -0.693], [3.921, 0.0, -0.693], [3.921, 3.921, -0.693], [0.0, 9.802, 0.693], [0.0, 1.96, 0.693], [0.0, 5.881, 0.693], [3.921, 9.802, 0.693], [3.921, 1.96, 0.693], [3.921, 5.881, 0.693], [1.96, 5.881, 2.079], [1.96, 9.802, 2.079], [1.96, 1.96, 2.079], [5.881, 5.881, 2.079], [5.881, 9.802, 2.079], [5.881, 1.96, 2.079], [1.96, 7.841, 3.465], [1.96, 0.0, 3.465], [1.96, 3.921, 3.465], [5.881, 7.841, 3.465], [5.881, 0.0, 3.465], [5.881, 3.921, 3.465], [3.921, 3.921, 4.852], [3.921, 7.841, 4.852], [3.921, 0.0, 4.852], [7.841, 3.921, 4.852], [7.841, 7.841, 4.852], [7.841, 0.0, 4.852], [3.914, 5.873, 6.247], [3.919, 9.802, 6.238], [3.923, 1.964, 6.246], [7.849, 5.877, 6.25], [7.839, 9.799, 6.237], [7.842, 1.963, 6.248], [1.957, 9.784, 7.624], [5.878, 5.877, 7.628], [5.878, 9.813, 7.627], [1.964, 1.99, 7.643], [5.88, 1.944, 7.642], [1.963, 5.851, 7.663], [1.955, 0.005, 8.974], [5.862, 7.849, 8.999], [5.898, 3.913, 9.015], [1.96, 7.823, 9.026], [5.882, 11.749, 9.05], [1.97, 3.911, 9.118], [3.875, 11.742, 10.398], [7.816, 7.791, 10.384], [0.041, 0.01, 10.41], [3.923, 7.829, 10.426], [3.991, 3.92, 10.473], [7.799, 3.89, 10.491], [0.03, 9.768, 11.718], [3.786, 9.796, 11.808], [3.959, 1.912, 11.817], [7.775, 5.883, 11.828], [4.032, 5.899, 11.849], [7.791, 1.911, 11.893], [5.906, 10.181, 13.175], [1.998, 2.318, 13.278], [5.833, 1.085, 13.353], [1.857, 9.586, 13.424], [5.9, 6.301, 13.455], [1.955, 6.236, 13.785], [4.9, 3.66, 14.65], [4.222, 8.456, 14.926], [3.301, 0.236, 14.931], [7.515, 8.284, 14.821], [7.669, 11.17, 14.928], [-0.006, 2.247, 15.115], [7.589, 5.062, 15.358], [2.226, 3.883, 15.696], [5.874, 0.86, 16.57], [5.867, 6.798, 16.643], [1.713, 9.646, 16.371], [3.701, 8.226, 17.917], [3.674, 2.298, 17.504], [3.74, 5.269, 17.588], [3.814, 11.094, 17.786], [6.647, 9.7, 17.663], [6.589, 3.691, 17.757], [0.985, 0.798, 17.644], [0.991, 6.813, 17.559], [1.691, 9.877, 19.266], [1.792, 3.795, 18.884], [5.345, 6.615, 19.49], [5.352, 0.936, 19.482], [7.474, 11.12, 20.794], [7.738, 5.311, 20.187], [7.536, 8.2, 20.308], [7.796, 2.181, 20.176], [2.593, 0.816, 20.812], [2.512, 6.891, 20.681], [4.514, 3.835, 20.454], [4.691, 9.747, 20.593]]}, "structure_relaxed_in_r2scan": {"lattice_angstrom": [[7.841, 0.0, 0.0], [0.0, 11.762, 0.0], [3.635, -4.231, 39.679]], "species": ["Au", "Au", "Au", "Pb", "Au", "Au", "Pb", "Au", "Au", "Ge", "Pb", "Pb", "Au", "Au", "Au", "Au", "Au", "Au", "Ge", "Ge", "Ge", "Ge", "Ge", "Si", "Si", "Si", "Si", "Si", "Si", "Ge", "Ge", "Ge", "Ge", "Ge", "Ge", "Si", "Si", "Si", "Si", "Si", "Si", "Ge", "Ge", "Ge", "Ge", "Ge", "Ge", "Si", "Si", "Si", "Si", "Si", "Si", "Ge", "Ge", "Ge", "Ge", "Ge", "Ge", "Si", "Si", "Si", "Si", "Si", "Si", "Ge", "Ge", "Ge", "Ge", "Ge", "Ge", "Si", "Si", "Si", "Si", "Si", "Si", "Ge", "Ge", "Ge", "Ge", "Ge", "Ge", "Si", "Si", "Si", "Si", "Si", "Si", "Ge", "Ge", "Ge", "Ge", "Ge", "Ge", "Si", "Si", "Si", "Si", "Si", "Si", "Ge", "Ge", "Ge", "Ge", "Ge", "Ge", "Si", "Si", "Si", "Si", "Si", "Si", "Ge", "Ge", "Ge", "Ge", "Ge", "Ge", "Si", "Si", "Si", "Si", "Si", "Si", "Ge", "Ge", "Ge", "Ge", "Ge", "Ge", "Ge", "Au", "Au", "Au", "Au", "Pb", "Pb", "Pb", "Pb", "Au", "Au", "Au", "Au", "Au", "Au", "Au", "Au", "Au", "Au", "Au", "Au", "Pb", "Pb", "Pb", "Pb", "Au", "Au", "Au", "Au", "Au", "Au", "Au", "Au", "Pb", "Pb", "Pb", "Pb"], "cartesian_positions_angstrom": [[6.176, 2.269, -17.551], [2.391, 5.551, -17.531], [2.523, 10.863, -17.473], [4.653, 7.959, -17.387], [7.382, 9.261, -16.553], [7.043, 6.52, -16.138], [3.39, 1.706, -16.422], [0.14, 0.261, -16.345], [0.35, 3.871, -16.324], [1.687, 7.787, -16.266], [5.142, 10.811, -15.608], [4.84, 4.753, -15.685], [1.991, 9.892, -14.828], [1.722, 5.746, -14.695], [6.092, 1.924, -14.724], [1.286, 2.0, -14.523], [6.028, 9.19, -13.343], [5.926, 6.488, -13.42], [1.998, 7.842, -13.296], [5.948, 11.794, -13.012], [5.911, 3.886, -13.088], [1.949, 11.756, -13.181], [1.913, 3.908, -13.074], [4.118, 7.786, -12.081], [7.77, 7.89, -12.008], [3.909, 0.036, -11.777], [3.92, 3.857, -11.764], [0.079, 11.767, -11.692], [-0.003, 3.917, -11.677], [3.952, 9.718, -10.528], [3.908, 5.92, -10.497], [7.86, 9.738, -10.416], [7.81, 5.98, -10.454], [3.896, 1.944, -10.344], [7.85, 1.957, -10.318], [2.006, 9.752, -9.063], [1.954, 5.926, -9.069], [5.876, 9.784, -9.057], [5.855, 5.907, -9.058], [5.871, 1.951, -8.98], [1.96, 1.962, -8.952], [1.974, 11.721, -7.642], [1.957, 3.962, -7.641], [5.876, 11.734, -7.633], [5.866, 7.844, -7.64], [5.876, 3.944, -7.645], [1.971, 7.838, -7.627], [3.922, -0.011, -6.239], [3.919, 3.935, -6.248], [3.922, 7.841, -6.235], [0.004, -0.016, -6.251], [-0.004, 3.932, -6.248], [-0.004, 7.842, -6.252], [3.921, 1.96, -4.852], [3.921, 5.881, -4.852], [3.921, 9.802, -4.852], [0.0, 1.96, -4.852], [0.0, 5.881, -4.852], [0.0, 9.802, -4.852], [5.881, 9.802, -3.465], [5.881, 1.96, -3.465], [5.881, 5.881, -3.465], [1.96, 9.802, -3.465], [1.96, 1.96, -3.465], [1.96, 5.881, -3.465], [5.881, 0.0, -2.079], [5.881, 3.921, -2.079], [5.881, 7.841, -2.079], [1.96, 0.0, -2.079], [1.96, 3.921, -2.079], [1.96, 7.841, -2.079], [0.0, 7.841, -0.693], [0.0, 0.0, -0.693], [0.0, 3.921, -0.693], [3.921, 7.841, -0.693], [3.921, 0.0, -0.693], [3.921, 3.921, -0.693], [0.0, 9.802, 0.693], [0.0, 1.96, 0.693], [0.0, 5.881, 0.693], [3.921, 9.802, 0.693], [3.921, 1.96, 0.693], [3.921, 5.881, 0.693], [1.96, 5.881, 2.079], [1.96, 9.802, 2.079], [1.96, 1.96, 2.079], [5.881, 5.881, 2.079], [5.881, 9.802, 2.079], [5.881, 1.96, 2.079], [1.96, 7.841, 3.465], [1.96, 0.0, 3.465], [1.96, 3.921, 3.465], [5.881, 7.841, 3.465], [5.881, 0.0, 3.465], [5.881, 3.921, 3.465], [3.921, 3.921, 4.852], [3.921, 7.841, 4.852], [3.921, 0.0, 4.852], [7.841, 3.921, 4.852], [7.841, 7.841, 4.852], [7.841, 0.0, 4.852], [3.914, 5.876, 6.242], [3.923, 9.802, 6.238], [3.922, 1.962, 6.244], [7.843, 5.88, 6.249], [7.838, 9.8, 6.242], [7.842, 1.959, 6.25], [1.963, 9.79, 7.62], [5.874, 5.888, 7.628], [5.878, 9.814, 7.636], [1.967, 1.981, 7.64], [5.878, 1.929, 7.641], [1.963, 5.865, 7.648], [1.975, 0.001, 8.977], [5.857, 7.857, 9.013], [5.884, 3.909, 8.986], [1.961, 7.831, 9.018], [5.879, 11.742, 9.078], [1.966, 3.923, 9.084], [3.871, 11.74, 10.437], [7.824, 7.824, 10.384], [0.068, 0.002, 10.402], [3.91, 7.847, 10.436], [3.979, 3.909, 10.436], [7.789, 3.897, 10.44], [0.06, 9.781, 11.752], [3.806, 9.792, 11.874], [3.949, 1.936, 11.826], [7.755, 5.885, 11.779], [4.033, 5.882, 11.807], [7.852, 1.934, 11.829], [5.965, 10.248, 13.226], [1.978, 2.394, 13.302], [5.893, 1.195, 13.292], [1.882, 9.635, 13.469], [5.892, 6.348, 13.384], [1.883, 6.226, 13.815], [4.808, 3.701, 14.682], [4.221, 8.345, 14.882], [3.32, 0.208, 14.856], [7.418, 8.422, 14.75], [7.845, 11.306, 14.901], [-0.071, 2.308, 15.152], [7.422, 5.048, 15.355], [2.121, 3.948, 15.72], [5.88, 0.84, 16.585], [5.976, 6.935, 16.78], [1.726, 9.489, 16.411], [3.68, 8.16, 17.977], [3.587, 2.226, 17.356], [3.814, 5.224, 17.507], [3.892, 10.973, 17.719], [6.664, 9.709, 17.576], [6.632, 3.708, 17.848], [1.017, 0.754, 17.546], [1.051, 6.683, 17.469], [1.722, 9.966, 19.278], [1.771, 3.74, 18.878], [5.342, 6.48, 19.521], [5.209, 1.044, 19.435], [7.389, 11.036, 20.825], [7.93, 5.591, 20.102], [7.433, 8.33, 20.186], [7.836, 1.922, 20.043], [2.633, 0.879, 20.878], [2.645, 6.901, 20.722], [4.324, 3.843, 20.499], [4.659, 9.826, 20.591]]}}, {"contact_face": "(111)", "contact_strains_percent": [-2.5, -6.2], "area_angstrom2": 76.9, "formula": "Au36Ge50Pb18Si49", "electron_barrier_eV": 0.74, "hole_barrier_eV": 0.29, "interface_energy_J_per_m2": 0.35, "k_mesh": [6, 2, 1], "largest_force_eV_per_angstrom": 0.04, "relaxation_settled": true, "thickest_mixed_layer_angstrom": 0.2, "contact_atoms": 54, "contact_atoms_over_3.6_angstrom_from_the_semiconductors": 35, "structure_from_the_learned_potential": {"lattice_angstrom": [[3.921, 3.921, 0.0], [-11.762, 7.841, 0.0], [1.993, 0.502, 43.637]], "species": ["Au", "Au", "Au", "Au", "Au", "Au", "Pb", "Au", "Au", "Pb", "Pb", "Pb", "Pb", "Pb", "Au", "Au", "Au", "Au", "Au", "Ge", "Ge", "Ge", "Ge", "Ge", "Si", "Si", "Si", "Si", "Si", "Ge", "Ge", "Ge", "Ge", "Ge", "Si", "Si", "Si", "Si", "Si", "Ge", "Ge", "Ge", "Ge", "Ge", "Si", "Si", "Si", "Si", "Si", "Ge", "Ge", "Ge", "Ge", "Ge", "Si", "Si", "Si", "Si", "Si", "Ge", "Ge", "Ge", "Ge", "Ge", "Si", "Si", "Si", "Si", "Si", "Ge", "Ge", "Ge", "Ge", "Ge", "Si", "Si", "Si", "Si", "Si", "Ge", "Ge", "Ge", "Ge", "Ge", "Si", "Si", "Si", "Si", "Si", "Ge", "Ge", "Ge", "Ge", "Ge", "Si", "Si", "Si", "Si", "Si", "Ge", "Ge", "Ge", "Ge", "Ge", "Si", "Si", "Si", "Si", "Si", "Ge", "Ge", "Ge", "Ge", "Ge", "Si", "Si", "Au", "Si", "Si", "Au", "Au", "Au", "Au", "Au", "Au", "Au", "Pb", "Pb", "Pb", "Au", "Au", "Au", "Pb", "Pb", "Pb", "Au", "Au", "Au", "Au", "Au", "Au", "Au", "Au", "Au", "Pb", "Pb", "Pb", "Au", "Au", "Au", "Pb", "Pb", "Pb"], "cartesian_positions_angstrom": [[-3.927, 7.691, -19.091], [0.37, 1.41, -18.918], [-1.158, 6.812, -18.573], [2.207, 3.44, -18.701], [-3.189, 4.907, -18.694], [-8.586, 8.611, -18.909], [-5.659, 9.772, -18.2], [-2.252, 2.241, -17.919], [-5.915, 5.75, -17.55], [0.026, 3.878, -16.474], [-0.094, 0.068, -16.258], [-3.83, 7.598, -16.148], [-3.89, 3.901, -15.999], [-7.853, 7.989, -16.183], [-1.903, 1.943, -14.839], [-5.721, 9.768, -14.913], [-6.147, 5.94, -14.744], [1.795, 1.962, -14.751], [-1.842, 5.867, -14.691], [-9.798, 7.78, -13.259], [1.97, 3.941, -13.228], [-5.883, 3.987, -13.184], [-1.938, 3.868, -13.196], [-5.887, 7.893, -13.201], [-7.829, 11.753, -11.839], [-7.858, 7.867, -11.827], [0.02, 3.925, -11.814], [-3.908, 3.936, -11.812], [-3.926, 7.846, -11.803], [0.018, 1.954, -10.432], [-7.841, 5.899, -10.427], [-7.851, 9.812, -10.418], [-0.003, 5.889, -10.421], [-3.919, 5.888, -10.408], [-1.953, 1.962, -9.042], [-5.882, 9.81, -9.034], [-5.886, 5.886, -9.026], [-9.803, 9.805, -9.02], [-1.958, 5.885, -9.022], [1.96, 3.928, -7.636], [-5.879, 7.848, -7.638], [-1.956, 3.918, -7.638], [-9.8, 7.843, -7.632], [-1.96, 7.845, -7.632], [-0.001, 0.001, -6.243], [-3.922, 7.843, -6.243], [-7.839, 7.842, -6.244], [0.0, 3.922, -6.243], [-3.918, 3.922, -6.244], [0.0, 1.96, -4.852], [-7.841, 5.881, -4.852], [-7.841, 9.802, -4.852], [0.0, 5.881, -4.852], [-3.921, 5.881, -4.852], [-5.881, 9.802, -3.465], [-1.96, 5.881, -3.465], [-5.881, 5.881, -3.465], [1.96, 1.96, -3.465], [-1.96, 1.96, -3.465], [-9.802, 7.841, -2.079], [-5.881, 3.921, -2.079], [-5.881, 7.841, -2.079], [1.96, 3.921, -2.079], [-1.96, 3.921, -2.079], [-3.921, 7.841, -0.693], [0.0, 3.921, -0.693], [-3.921, 3.921, -0.693], [-7.841, 7.841, -0.693], [0.0, 0.0, -0.693], [-7.841, 5.881, 0.693], [0.0, 5.881, 0.693], [-3.921, 5.881, 0.693], [-7.841, 9.802, 0.693], [0.0, 1.96, 0.693], [-1.96, 5.881, 2.079], [1.96, 1.96, 2.079], [-1.96, 1.96, 2.079], [-5.881, 5.881, 2.079], [-5.881, 9.802, 2.079], [-5.881, 3.921, 3.465], [1.96, 3.921, 3.465], [-1.96, 3.921, 3.465], [-5.881, 7.841, 3.465], [-9.802, 7.841, 3.465], [0.0, 3.921, 4.852], [-7.841, 7.841, 4.852], [0.0, 0.0, 4.852], [-3.921, 3.921, 4.852], [-3.921, 7.841, 4.852], [0.029, 5.882, 6.234], [-7.864, 9.806, 6.248], [0.022, 1.952, 6.253], [-3.925, 5.879, 6.243], [-7.866, 5.879, 6.238], [-1.936, 5.883, 7.601], [-5.908, 5.872, 7.618], [-1.935, 1.933, 7.637], [-5.911, 9.826, 7.636], [-9.799, 9.79, 7.688], [-5.957, 7.847, 8.979], [-1.883, 3.919, 8.974], [-1.963, 7.825, 9.001], [1.967, 3.92, 9.084], [-9.814, 7.826, 9.098], [-3.845, 3.918, 10.311], [-4.003, 7.788, 10.322], [-0.0, 3.912, 10.486], [-7.837, 7.821, 10.496], [-0.01, 0.011, 10.516], [-3.925, 5.848, 11.709], [0.062, 5.947, 11.769], [-7.784, 5.759, 11.757], [-7.912, 9.794, 11.888], [-0.03, 1.975, 11.947], [-1.963, 6.499, 12.953], [-5.832, 5.037, 13.038], [-5.821, 9.735, 13.209], [-2.022, 2.117, 13.327], [1.93, 2.09, 13.395], [-2.038, 4.336, 14.272], [1.666, 4.113, 14.785], [-7.499, 5.879, 14.783], [-9.574, 8.07, 14.963], [-4.754, 5.546, 15.176], [-7.76, 10.171, 15.044], [-2.344, 6.921, 15.367], [-3.534, 2.662, 16.16], [-5.784, 8.158, 16.3], [0.135, 1.875, 16.302], [-8.482, 6.878, 17.25], [1.359, 4.32, 17.658], [-3.614, 5.958, 17.65], [-6.451, 4.826, 17.923], [-8.018, 10.393, 17.879], [-1.576, 3.975, 18.51], [-4.912, 7.347, 19.739], [0.482, 5.937, 19.959], [-10.169, 8.647, 18.724], [-7.596, 8.025, 19.748], [-2.26, 6.452, 20.218], [-0.869, 1.067, 19.954], [-5.614, 10.015, 19.853], [-4.337, 4.638, 20.158], [0.912, 3.153, 20.217], [-6.9, 5.269, 21.602], [-1.588, 3.891, 22.041], [-8.328, 10.408, 21.682], [-6.065, 8.19, 22.199], [-4.455, 2.925, 22.488], [0.375, 1.668, 22.541], [-3.963, 6.283, 23.166], [1.467, 4.702, 23.694], [-9.224, 7.344, 22.774]]}, "structure_relaxed_in_r2scan": {"lattice_angstrom": [[3.921, 3.921, 0.0], [-11.762, 7.841, 0.0], [2.041, 0.598, 43.546]], "species": ["Au", "Au", "Au", "Au", "Au", "Au", "Pb", "Au", "Au", "Pb", "Pb", "Pb", "Pb", "Pb", "Au", "Au", "Au", "Au", "Au", "Ge", "Ge", "Ge", "Ge", "Ge", "Si", "Si", "Si", "Si", "Si", "Ge", "Ge", "Ge", "Ge", "Ge", "Si", "Si", "Si", "Si", "Si", "Ge", "Ge", "Ge", "Ge", "Ge", "Si", "Si", "Si", "Si", "Si", "Ge", "Ge", "Ge", "Ge", "Ge", "Si", "Si", "Si", "Si", "Si", "Ge", "Ge", "Ge", "Ge", "Ge", "Si", "Si", "Si", "Si", "Si", "Ge", "Ge", "Ge", "Ge", "Ge", "Si", "Si", "Si", "Si", "Si", "Ge", "Ge", "Ge", "Ge", "Ge", "Si", "Si", "Si", "Si", "Si", "Ge", "Ge", "Ge", "Ge", "Ge", "Si", "Si", "Si", "Si", "Si", "Ge", "Ge", "Ge", "Ge", "Ge", "Si", "Si", "Si", "Si", "Si", "Ge", "Ge", "Ge", "Ge", "Ge", "Si", "Si", "Au", "Si", "Si", "Au", "Au", "Au", "Au", "Au", "Au", "Au", "Pb", "Pb", "Pb", "Au", "Au", "Au", "Pb", "Pb", "Pb", "Au", "Au", "Au", "Au", "Au", "Au", "Au", "Au", "Au", "Pb", "Pb", "Pb", "Au", "Au", "Au", "Pb", "Pb", "Pb"], "cartesian_positions_angstrom": [[-3.831, 7.683, -19.038], [0.35, 1.329, -18.87], [-1.087, 6.668, -18.587], [2.112, 3.446, -18.545], [-3.21, 4.873, -18.701], [-8.618, 8.613, -18.793], [-5.682, 9.757, -18.282], [-2.224, 2.263, -17.856], [-5.888, 5.855, -17.475], [-0.031, 3.915, -16.395], [-0.031, -0.033, -16.21], [-3.834, 7.685, -16.097], [-3.895, 3.89, -15.979], [-7.834, 7.973, -16.08], [-1.842, 1.906, -14.832], [-5.674, 9.772, -14.875], [-6.044, 5.937, -14.672], [1.537, 1.987, -14.682], [-1.89, 5.881, -14.656], [-9.787, 7.801, -13.238], [1.98, 3.94, -13.192], [-5.889, 3.975, -13.131], [-1.946, 3.853, -13.197], [-5.868, 7.906, -13.148], [-7.813, 11.74, -11.826], [-7.852, 7.87, -11.811], [0.011, 3.924, -11.816], [-3.9, 3.92, -11.8], [-3.92, 7.848, -11.761], [0.02, 1.951, -10.431], [-7.838, 5.908, -10.405], [-7.848, 9.808, -10.397], [-0.007, 5.88, -10.409], [-3.915, 5.876, -10.392], [-1.949, 1.956, -9.04], [-5.88, 9.808, -9.02], [-5.88, 5.884, -9.013], [-9.804, 9.806, -9.013], [-1.957, 5.882, -9.008], [1.961, 3.926, -7.633], [-5.877, 7.847, -7.629], [-1.957, 3.913, -7.636], [-9.803, 7.844, -7.628], [-1.961, 7.844, -7.625], [-0.001, 0.001, -6.241], [-3.92, 7.842, -6.239], [-7.841, 7.842, -6.242], [0.001, 3.921, -6.243], [-3.917, 3.92, -6.243], [0.0, 1.96, -4.852], [-7.841, 5.881, -4.852], [-7.841, 9.802, -4.852], [0.0, 5.881, -4.852], [-3.921, 5.881, -4.852], [-5.881, 9.802, -3.465], [-1.96, 5.881, -3.465], [-5.881, 5.881, -3.465], [1.96, 1.96, -3.465], [-1.96, 1.96, -3.465], [-9.802, 7.841, -2.079], [-5.881, 3.921, -2.079], [-5.881, 7.841, -2.079], [1.96, 3.921, -2.079], [-1.96, 3.921, -2.079], [-3.921, 7.841, -0.693], [0.0, 3.921, -0.693], [-3.921, 3.921, -0.693], [-7.841, 7.841, -0.693], [0.0, 0.0, -0.693], [-7.841, 5.881, 0.693], [0.0, 5.881, 0.693], [-3.921, 5.881, 0.693], [-7.841, 9.802, 0.693], [0.0, 1.96, 0.693], [-1.96, 5.881, 2.079], [1.96, 1.96, 2.079], [-1.96, 1.96, 2.079], [-5.881, 5.881, 2.079], [-5.881, 9.802, 2.079], [-5.881, 3.921, 3.465], [1.96, 3.921, 3.465], [-1.96, 3.921, 3.465], [-5.881, 7.841, 3.465], [-9.802, 7.841, 3.465], [0.0, 3.921, 4.852], [-7.841, 7.841, 4.852], [0.0, 0.0, 4.852], [-3.921, 3.921, 4.852], [-3.921, 7.841, 4.852], [0.019, 5.882, 6.232], [-7.866, 9.809, 6.243], [0.013, 1.954, 6.252], [-3.925, 5.879, 6.244], [-7.862, 5.878, 6.233], [-1.941, 5.878, 7.607], [-5.908, 5.862, 7.616], [-1.947, 1.941, 7.636], [-5.909, 9.826, 7.619], [-9.802, 9.806, 7.678], [-5.954, 7.848, 8.954], [-1.908, 3.918, 8.982], [-1.96, 7.822, 9.011], [1.954, 3.931, 9.083], [-9.821, 7.832, 9.067], [-3.86, 3.922, 10.338], [-4.011, 7.781, 10.3], [-0.018, 3.918, 10.479], [-7.842, 7.828, 10.448], [-0.002, 0.016, 10.493], [-3.941, 5.868, 11.73], [0.025, 5.938, 11.785], [-7.774, 5.774, 11.694], [-7.912, 9.789, 11.844], [-0.014, 1.974, 11.926], [-1.987, 6.549, 12.992], [-5.856, 5.068, 13.025], [-5.812, 9.761, 13.165], [-2.019, 2.045, 13.283], [1.956, 2.086, 13.37], [-2.034, 4.258, 14.168], [1.709, 4.099, 14.802], [-7.478, 6.018, 14.732], [-9.602, 8.058, 14.908], [-4.803, 5.543, 15.196], [-7.751, 10.127, 15.033], [-2.285, 6.718, 15.42], [-3.455, 2.712, 16.184], [-5.749, 8.231, 16.278], [0.221, 1.862, 16.37], [-8.416, 6.936, 17.21], [1.386, 4.357, 17.648], [-3.619, 5.967, 17.692], [-6.463, 4.81, 17.863], [-8.045, 10.422, 17.844], [-1.551, 3.996, 18.518], [-4.775, 7.381, 19.826], [0.516, 6.005, 19.931], [-10.127, 8.646, 18.787], [-7.523, 7.942, 19.71], [-2.257, 6.272, 20.352], [-0.857, 1.077, 19.926], [-5.614, 9.97, 19.712], [-4.502, 4.625, 20.086], [0.882, 3.212, 20.236], [-6.921, 5.371, 21.574], [-1.578, 3.891, 22.138], [-8.325, 10.342, 21.526], [-6.121, 8.271, 22.2], [-4.4, 3.003, 22.431], [0.334, 1.613, 22.502], [-4.004, 6.483, 23.224], [1.497, 4.645, 23.55], [-9.308, 7.379, 22.701]]}}], "notes_on_the_results": {"notes": ["in 1 of its 3 cells the two crystals have mixed, so the interface isn't abrupt: the barrier there is that of the mixed layer found, and not of the contact's own crystal and face, and the interface energy includes the heat of that reaction, as far as this thin cell and short search let it go"]}, "run_times": ["structure search with the learned potential PET-MAD, 3 runs (114 to 168 atoms): 607 to 989 s each on 16 vCPUs (AMD EPYC).", "r²SCAN relaxation in our DFT code, 3 runs (114 to 168 atoms): 302 to 439 s each on 16 vCPUs (AMD EPYC, Intel Xeon).", "r²SCAN single point in our DFT code (114 atoms): 1,719 s on 16 vCPUs (Intel Xeon).", "r²SCAN single point in our DFT code, 2 runs (153 to 168 atoms): 186 to 246 s each on 16 vCPUs (AMD EPYC)."]}